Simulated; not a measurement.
{"formula": "AgI2Br4", "space_group": "P1", "property": "electric field gradients and quadrupole couplings", "method": {"name": "r²SCAN+rVV10", "program": "dft", "known_error": "In our tests on 74 crystals, 83 quadrupole couplings of various elements lay typically 10% from the measured ones, and within 25% four times in five, though small ones can be far off."}, "notes": ["The gradients are for atoms at rest. Vzz is the tensor's principal value of largest size. A coupling is the size of eQVzz/h, for the isotope's tabulated quadrupole moment Q (Stone, IAEA, INDC(NDS)-0833, 2021). A site's number counts its element's sites in the structure's order.", "Spin–orbit coupling is left out, which can move the gradients at and beside I. In our tests it moved some heavy elements' by next to nothing, and Bi's in Bi₂Se₃ by over half."], "caution": "Some of these results are doubtful; see the notes after them.", "values": {"sites": {"Ag": {"Vzz_1e21_V_per_m2": 5.51, "asymmetry": 0.73}, "I1": {"Vzz_1e21_V_per_m2": 126, "asymmetry": 0.2, "isotope": "127I", "quadrupole_coupling_size_MHz": 2097, "highest_NQR_line_MHz": 624}, "I2": {"Vzz_1e21_V_per_m2": 132, "asymmetry": 0.59, "isotope": "127I", "quadrupole_coupling_size_MHz": 2202, "highest_NQR_line_MHz": 623}, "Br1": {"Vzz_1e21_V_per_m2": 64.3, "asymmetry": 0.53, "Vzz_axis": "towards a neighbouring I", "isotope": "79Br", "quadrupole_coupling_size_MHz": 480, "highest_NQR_line_MHz": 251}, "Br2": {"Vzz_1e21_V_per_m2": 34.8, "asymmetry": 0.81, "Vzz_axis": "at 14° to its shortest bond (to Ag)", "isotope": "79Br", "quadrupole_coupling_size_MHz": 260, "highest_NQR_line_MHz": 143}, "Br3": {"Vzz_1e21_V_per_m2": 81.6, "asymmetry": 0.04, "Vzz_axis": "towards a neighbouring I", "isotope": "79Br", "quadrupole_coupling_size_MHz": 609, "highest_NQR_line_MHz": 305}, "Br4": {"Vzz_1e21_V_per_m2": -38.5, "asymmetry": 0.87, "Vzz_axis": "at 90° to its shortest bond (to Ag)", "isotope": "79Br", "quadrupole_coupling_size_MHz": 287, "highest_NQR_line_MHz": 161}}}, "structure": {"cell": {"a": 5.663, "b": 6.835, "c": 7.238, "alpha": 69.93, "beta": 64.8, "gamma": 97.19}, "sites": [["Ag", "1a", 0, 0, 0], ["I", "1a", 0.579, 0.4361, 0.6573], ["I", "1a", 0.9009, 0.1038, 0.3661], ["Br", "1a", 0.0778, 0.9281, 0.641], ["Br", "1a", 0.2808, 0.7426, 1.0073], ["Br", "1a", 0.4311, 0.5869, 0.361], ["Br", "1a", 0.7275, 0.2718, 1.0305]], "relaxed_in": "r²SCAN+rVV10", "starting_structure": "a calculated one from the Alexandria database"}, "ground_state": {"method": "r²SCAN+rVV10", "program": "dft", "energy_above_hull_meV_per_atom": 59, "magnetic_order": "none"}, "notes_on_the_results": {"notes": ["By Löwdin's projections, Br1's p orbital along the axis of Vzz holds 1.35 electrons, and the two across it 1.91 each on average; Br3's p orbital along the axis of Vzz holds 1.24 electrons, and the two across it 1.94 each on average; Br4's p orbital along the axis of Vzz holds 1.99 electrons, and the two across it 1.67 each on average. These counts move charge from anions to cations, so they compare only between sites with like neighbours, and to about 0.03 electron. In our tests such counts followed large changes of a gradient, but not always those of about 10%.", "At Ag, I1 and I2, a coarser mesh of k-points may change the gradient by up to a quarter, or by 0.04 × 10²¹ V/m² where it is small.", "Where the asymmetry is near 1, Vzz's sign and axis say little.", "The remaining notes are on the crystal's structure and ground state.", "The crystal's relaxation moved far from the starting structure.", "By the formula's charges, there are holes on its Ag or its anions, which r²SCAN+rVV10 may spread too far. So the real crystal may have moments or a gap, as most other salts with such holes do in our calculations."]}, "run_times": {"this_property": ["r²SCAN+rVV10 single point with electric field gradients, 2 runs (7 atoms): 29 s (880 k-points) and 85 s (1,950 k-points) on 16 vCPUs (Intel Xeon).", "r²SCAN+rVV10 single point (7 atoms, 432 k-points): 1.9 min on 16 vCPUs (Intel Xeon).", "Together these used 61 vCPU-minutes."]}}